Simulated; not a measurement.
{"material": "amorphous Al₀.₆Pr₀.₄O₁.₅ on 4H-SiC", "family": "amorphous insulators on GaN and silicon carbide", "design": {"channel": "4H-SiC", "host": "Al", "guest": "Pr", "share": 0.4, "nitrogen": 0}, "what": "one periodic stack of amorphous Al₀.₆Pr₀.₄O₁.₅ and 4H-SiC(0001), with two interfaces", "formula": "Al24Pr16C120H24O72Si120", "method": "Quenched from the melt with the learned potential PET-MAD, and partly relaxed in r²SCAN (our DFT code) with the channel's inner planes held. The barriers use this stack's line-up, HSE06 edges for the channel, and dielectric-dependent PBE0 edges for the vibrating glass. The channel is two mirrored halves, whose backs are capped with hydrogen and face each other across a gap.", "check_against_measurements": {"summary": "Barriers for holes were compared with 18 photoemission values from three groups, mostly of simple oxides on GaN. A change of insulator within one group's values was 0.63 eV off, against 1.03 eV for predicting no change, but among the metal oxides alone it was hardly better than predicting no change. Barriers for electrons failed the same check (1.6 eV off, no better than no change), and oxynitrides, the interface's own dipole and the other properties are unchecked.", "properties": {"barrier for holes": {"bar": "missed, with an error in a change of 0.63 eV, where 0.5 was allowed and predicting no change gives 1.03", "least_change_taken_as_resolved": "0.65 eV"}}, "failed": {"barrier for electrons": "an error in a change of 1.63 eV, against a bar of 0.50 and 1.60 for predicting no change"}}, "known_limit": "Against 12 measured cases on GaN and SiC, ten of this method's conduction edges were within about 0.8 eV, as often high as low. MgO's was about 3 eV too low, and that of an oxide of Al and Ti 1.5 eV too high. So a change in the barrier for electrons between insulators was no better than predicting none. Where our DFT code holds a lanthanide's 4f shell in the core, it uses pslibrary's PAW files with an added f projector. That projector was set by agreement with VASP, so a repeat in VASP isn't wholly independent.", "caveats": ["The learned potential treated Pr as La. DFT has Pr with its 4f shell in the core, so the edges leave out any 4f levels.", "By our own rule, a cell is partly crystallised if its cations' strongest Bragg peak is over half a perfect crystal's. Glassy ones have 0.15 to 0.4 of it, and some lie between.", "The hybrid's gaps of these glasses can miss those of real films by about 2 eV either way. Silica's is 9.9 eV against a measured 8.9 (Afanas'ev and Stesmans, 2000), and MgO's barriers on GaN are 2.3 eV for holes and 0.1 for electrons, against a measured 1.2 and 2.8 (Supardan and colleagues, 2019)."], "against_photoemission": "This very pair wasn't compared. In the check's Al₂O₃ on 4H-SiC, the insulator's conduction edge over the channel's valence edge is 0.82 eV below one group's measured value, and the barrier for holes is 0.71 eV above one group's measured value. This design may miss by another amount.", "quench_ps": 14.1, "partly_crystallised": false, "strongest_bragg_peak_of_the_cations": 0.227, "barriers_ev": {"electrons": 0.179, "holes": 2.86}, "r2scan_gap_at_one_k_point_ev": 2.14, "largest_force_left_ev_angstrom": 0.075, "structure_from_learned_potential": {"lattice_angstrom": [[9.228, 5.328, 0.0], [-9.228, 5.328, 0.0], [0.0, 0.0, 45.743]], "sites_fractional": [["Si", 0.0026, 0.5028, 0.5994], ["Si", 0.1695, 0.8359, 0.5978], ["Si", 0.0048, 0.0046, 0.5978], ["Si", 0.1609, 0.3346, 0.5991], ["Si", 0.336, 0.6694, 0.6025], ["Si", 0.333, 0.1725, 0.5973], ["Si", 0.5032, 0.5019, 0.6001], ["Si", 0.671, 0.8368, 0.5969], ["Si", 0.5002, 0.0059, 0.5984], ["Si", 0.6668, 0.3329, 0.5989], ["Si", 0.8351, 0.6676, 0.598], ["Si", 0.8349, 0.1695, 0.5977], ["C", 0.1698, 0.6683, 0.5861], ["C", 0.3343, 0.0041, 0.5844], ["C", 0.1671, 0.172, 0.5846], ["C", 0.3337, 0.5018, 0.5872], ["C", 0.5006, 0.8365, 0.5867], ["C", 0.5025, 0.3363, 0.5851], ["C", 0.6678, 0.6676, 0.5847], ["C", 0.8371, 0.0044, 0.5844], ["C", 0.6673, 0.1675, 0.5848], ["C", 0.8344, 0.5007, 0.5859], ["C", 0.0022, 0.835, 0.5847], ["C", 0.9988, 0.3364, 0.5845], ["Si", 0.1674, 0.6665, 0.5444], ["Si", 0.3335, 0.0006, 0.5435], ["Si", 0.1666, 0.1678, 0.5436], ["Si", 0.3334, 0.5006, 0.545], ["Si", 0.4993, 0.8334, 0.5445], ["Si", 0.5005, 0.3341, 0.544], ["Si", 0.6665, 0.6663, 0.5438], ["Si", 0.8341, 0.0009, 0.5435], ["Si", 0.6665, 0.1666, 0.5437], ["Si", 0.8335, 0.5, 0.5442], ["Si", 0.0002, 0.8334, 0.5437], ["Si", 0.9999, 0.334, 0.5437], ["C", 0.1667, 0.5, 0.5304], ["C", 0.3333, 0.8333, 0.5304], ["C", 0.1667, 1.0, 0.5304], ["C", 0.3333, 0.3333, 0.5304], ["C", 0.5, 0.6667, 0.5304], ["C", 0.5, 0.1667, 0.5304], ["C", 0.6667, 0.5, 0.5304], ["C", 0.8333, 0.8333, 0.5304], ["C", 0.6667, 1.0, 0.5304], ["C", 0.8333, 0.3333, 0.5304], ["C", 0.0, 0.6667, 0.5304], ["C", 0.0, 0.1667, 0.5304], ["Si", 0.1667, 0.5, 0.489], ["Si", 0.3333, 0.8333, 0.489], ["Si", 0.1667, 1.0, 0.489], ["Si", 0.3333, 0.3333, 0.489], ["Si", 0.5, 0.6667, 0.489], ["Si", 0.5, 0.1667, 0.489], ["Si", 0.6667, 0.5, 0.489], ["Si", 0.8333, 0.8333, 0.489], ["Si", 0.6667, 1.0, 0.489], ["Si", 0.8333, 0.3333, 0.489], ["Si", 0.0, 0.6667, 0.489], ["Si", 0.0, 0.1667, 0.489], ["C", 0.1667, 0.6667, 0.4752], ["C", 0.3333, 0.0, 0.4752], ["C", 0.1667, 0.1667, 0.4752], ["C", 0.3333, 0.5, 0.4752], ["C", 0.5, 0.8333, 0.4752], ["C", 0.5, 0.3333, 0.4752], ["C", 0.6667, 0.6667, 0.4752], ["C", 0.8333, 0.0, 0.4752], ["C", 0.6667, 0.1667, 0.4752], ["C", 0.8333, 0.5, 0.4752], ["C", 0.0, 0.8333, 0.4752], ["C", 0.0, 0.3333, 0.4752], ["Si", 0.1667, 0.6667, 0.4339], ["Si", 0.3333, 0.0, 0.4339], ["Si", 0.1667, 0.1667, 0.4339], ["Si", 0.3333, 0.5, 0.4339], ["Si", 0.5, 0.8333, 0.4339], ["Si", 0.5, 0.3333, 0.4339], ["Si", 0.6667, 0.6667, 0.4339], ["Si", 0.8333, 0.0, 0.4339], ["Si", 0.6667, 0.1667, 0.4339], ["Si", 0.8333, 0.5, 0.4339], ["Si", 0.0, 0.8333, 0.4339], ["Si", 0.0, 0.3333, 0.4339], ["C", 1.0, 0.5, 0.4203], ["C", 0.1667, 0.8333, 0.4203], ["C", 0.0, 0.0, 0.4203], ["C", 0.1667, 0.3333, 0.4203], ["C", 0.3333, 0.6667, 0.4203], ["C", 0.3333, 0.1667, 0.4203], ["C", 0.5, 0.5, 0.4203], ["C", 0.6667, 0.8333, 0.4203], ["C", 0.5, 1.0, 0.4203], ["C", 0.6667, 0.3333, 0.4203], ["C", 0.8333, 0.6667, 0.4203], ["C", 0.8333, 0.1667, 0.4203], ["Si", 1.0, 0.5, 0.3789], ["Si", 0.1667, 0.8333, 0.3789], ["Si", 0.0, 0.0, 0.3789], ["Si", 0.1667, 0.3333, 0.3789], ["Si", 0.3333, 0.6667, 0.3789], ["Si", 0.3333, 0.1667, 0.3789], ["Si", 0.5, 0.5, 0.3789], ["Si", 0.6667, 0.8333, 0.3789], ["Si", 0.5, 1.0, 0.3789], ["Si", 0.6667, 0.3333, 0.3789], ["Si", 0.8333, 0.6667, 0.3789], ["Si", 0.8333, 0.1667, 0.3789], ["C", 0.1667, 0.6667, 0.3651], ["C", 0.3333, 0.0, 0.3651], ["C", 0.1667, 0.1667, 0.3651], ["C", 0.3333, 0.5, 0.3651], ["C", 0.5, 0.8333, 0.3651], ["C", 0.5, 0.3333, 0.3651], ["C", 0.6667, 0.6667, 0.3651], ["C", 0.8333, 0.0, 0.3651], ["C", 0.6667, 0.1667, 0.3651], ["C", 0.8333, 0.5, 0.3651], ["C", 0.0, 0.8333, 0.3651], ["C", 0.0, 0.3333, 0.3651], ["H", 0.1667, 0.6667, 0.3417], ["H", 0.3333, 0.0, 0.3417], ["H", 0.1667, 0.1667, 0.3417], ["H", 0.3333, 0.5, 0.3417], ["H", 0.5, 0.8333, 0.3417], ["H", 0.5, 0.3333, 0.3417], ["H", 0.6667, 0.6667, 0.3417], ["H", 0.8333, 0.0, 0.3417], ["H", 0.6667, 0.1667, 0.3417], ["H", 0.8333, 0.5, 0.3417], ["H", 0.0, 0.8333, 0.3417], ["H", 0.0, 0.3333, 0.3417], ["Si", 0.9985, 0.5043, 0.0009], ["Si", 0.1599, 0.8322, 0.9986], ["Si", 0.0012, 0.0065, 0.9998], ["Si", 0.1679, 0.3364, 0.0019], ["Si", 0.3296, 0.6692, 0.9989], ["Si", 0.3328, 0.1699, 0.9988], ["Si", 0.4984, 0.5025, 0.9988], ["Si", 0.6694, 0.8358, 0.9979], ["Si", 0.5019, 0.0049, 0.9999], ["Si", 0.6649, 0.3366, 0.0023], ["Si", 0.8302, 0.6657, 0.0012], ["Si", 0.8317, 0.1691, 0.0003], ["C", 0.1652, 0.6691, 0.0138], ["C", 0.3308, 0.0005, 0.0119], ["C", 0.1677, 0.1694, 0.0144], ["C", 0.334, 0.5053, 0.0136], ["C", 0.5001, 0.835, 0.012], ["C", 0.4983, 0.3362, 0.0138], ["C", 0.6645, 0.6683, 0.0131], ["C", 0.8323, 0.0027, 0.0133], ["C", 0.6664, 0.1697, 0.0147], ["C", 0.8328, 0.5016, 0.015], ["C", 0.9972, 0.8358, 0.0134], ["C", 0.9992, 0.3362, 0.0134], ["Si", 0.1667, 0.6673, 0.055], ["Si", 0.3326, 0.0, 0.0542], ["Si", 0.167, 0.1668, 0.0552], ["Si", 0.3339, 0.5014, 0.0549], ["Si", 0.5001, 0.8333, 0.0543], ["Si", 0.4992, 0.3338, 0.055], ["Si", 0.6659, 0.667, 0.0547], ["Si", 0.8328, 0.0001, 0.0547], ["Si", 0.6665, 0.1668, 0.0555], ["Si", 0.8334, 0.5004, 0.0558], ["Si", 0.9998, 0.834, 0.0548], ["Si", 0.9997, 0.3337, 0.0551], ["C", 0.1667, 0.5, 0.0687], ["C", 0.3333, 0.8333, 0.0687], ["C", 0.1667, 1.0, 0.0687], ["C", 0.3333, 0.3333, 0.0687], ["C", 0.5, 0.6667, 0.0687], ["C", 0.5, 0.1667, 0.0687], ["C", 0.6667, 0.5, 0.0687], ["C", 0.8333, 0.8333, 0.0687], ["C", 0.6667, 1.0, 0.0687], ["C", 0.8333, 0.3333, 0.0687], ["C", 0.0, 0.6667, 0.0687], ["C", 0.0, 0.1667, 0.0687], ["Si", 0.1667, 0.5, 0.1101], ["Si", 0.3333, 0.8333, 0.1101], ["Si", 0.1667, 1.0, 0.1101], ["Si", 0.3333, 0.3333, 0.1101], ["Si", 0.5, 0.6667, 0.1101], ["Si", 0.5, 0.1667, 0.1101], ["Si", 0.6667, 0.5, 0.1101], ["Si", 0.8333, 0.8333, 0.1101], ["Si", 0.6667, 1.0, 0.1101], ["Si", 0.8333, 0.3333, 0.1101], ["Si", 0.0, 0.6667, 0.1101], ["Si", 0.0, 0.1667, 0.1101], ["C", 0.1667, 0.6667, 0.1239], ["C", 0.3333, 0.0, 0.1239], ["C", 0.1667, 0.1667, 0.1239], ["C", 0.3333, 0.5, 0.1239], ["C", 0.5, 0.8333, 0.1239], ["C", 0.5, 0.3333, 0.1239], ["C", 0.6667, 0.6667, 0.1239], ["C", 0.8333, 0.0, 0.1239], ["C", 0.6667, 0.1667, 0.1239], ["C", 0.8333, 0.5, 0.1239], ["C", 0.0, 0.8333, 0.1239], ["C", 0.0, 0.3333, 0.1239], ["Si", 0.1667, 0.6667, 0.1651], ["Si", 0.3333, 0.0, 0.1651], ["Si", 0.1667, 0.1667, 0.1651], ["Si", 0.3333, 0.5, 0.1651], ["Si", 0.5, 0.8333, 0.1651], ["Si", 0.5, 0.3333, 0.1651], ["Si", 0.6667, 0.6667, 0.1651], ["Si", 0.8333, 0.0, 0.1651], ["Si", 0.6667, 0.1667, 0.1651], ["Si", 0.8333, 0.5, 0.1651], ["Si", 0.0, 0.8333, 0.1651], ["Si", 0.0, 0.3333, 0.1651], ["C", 1.0, 0.5, 0.1788], ["C", 0.1667, 0.8333, 0.1788], ["C", 0.0, 0.0, 0.1788], ["C", 0.1667, 0.3333, 0.1788], ["C", 0.3333, 0.6667, 0.1788], ["C", 0.3333, 0.1667, 0.1788], ["C", 0.5, 0.5, 0.1788], ["C", 0.6667, 0.8333, 0.1788], ["C", 0.5, 1.0, 0.1788], ["C", 0.6667, 0.3333, 0.1788], ["C", 0.8333, 0.6667, 0.1788], ["C", 0.8333, 0.1667, 0.1788], ["Si", 1.0, 0.5, 0.2202], ["Si", 0.1667, 0.8333, 0.2202], ["Si", 0.0, 0.0, 0.2202], ["Si", 0.1667, 0.3333, 0.2202], ["Si", 0.3333, 0.6667, 0.2202], ["Si", 0.3333, 0.1667, 0.2202], ["Si", 0.5, 0.5, 0.2202], ["Si", 0.6667, 0.8333, 0.2202], ["Si", 0.5, 1.0, 0.2202], ["Si", 0.6667, 0.3333, 0.2202], ["Si", 0.8333, 0.6667, 0.2202], ["Si", 0.8333, 0.1667, 0.2202], ["C", 0.1667, 0.6667, 0.234], ["C", 0.3333, 0.0, 0.234], ["C", 0.1667, 0.1667, 0.234], ["C", 0.3333, 0.5, 0.234], ["C", 0.5, 0.8333, 0.234], ["C", 0.5, 0.3333, 0.234], ["C", 0.6667, 0.6667, 0.234], ["C", 0.8333, 0.0, 0.234], ["C", 0.6667, 0.1667, 0.234], ["C", 0.8333, 0.5, 0.234], ["C", 0.0, 0.8333, 0.234], ["C", 0.0, 0.3333, 0.234], ["H", 0.1667, 0.6667, 0.2574], ["H", 0.3333, 0.0, 0.2574], ["H", 0.1667, 0.1667, 0.2574], ["H", 0.3333, 0.5, 0.2574], ["H", 0.5, 0.8333, 0.2574], ["H", 0.5, 0.3333, 0.2574], ["H", 0.6667, 0.6667, 0.2574], ["H", 0.8333, 0.0, 0.2574], ["H", 0.6667, 0.1667, 0.2574], ["H", 0.8333, 0.5, 0.2574], ["H", 0.0, 0.8333, 0.2574], ["H", 0.0, 0.3333, 0.2574], ["O", 0.7311, 0.1591, 0.8514], ["O", 0.5751, 0.8642, 0.8046], ["O", 0.8338, 0.182, 0.6341], ["Pr", 0.8976, 0.8455, 0.9316], ["O", 0.4474, 0.0855, 0.734], ["O", 0.6962, 0.7915, 0.7346], ["O", 0.3353, 0.1883, 0.9633], ["Al", 0.0615, 0.3513, 0.7243], ["O", 0.2886, 0.249, 0.7846], ["O", 0.2979, 0.8297, 0.9164], ["O", 0.985, 0.4416, 0.7427], ["O", 0.9464, 0.6368, 0.7017], ["Pr", 0.7299, 0.1826, 0.7255], ["O", 0.1114, 0.964, 0.9017], ["O", 0.1385, 0.8096, 0.9632], ["O", 0.2628, 0.9787, 0.6845], ["O", 0.1907, 0.8507, 0.6336], ["O", 0.8151, 0.8297, 0.6826], ["O", 0.5108, 0.4969, 0.6355], ["Pr", 0.0165, 0.0546, 0.8019], ["O", 0.0031, 0.0154, 0.9645], ["Al", 0.9823, 0.5875, 0.8887], ["Al", 0.7895, 0.0449, 0.8689], ["O", 0.6941, 0.8414, 0.6323], ["O", 0.2422, 0.1894, 0.7191], ["Pr", 0.1645, 0.1679, 0.8777], ["Al", 0.1066, 0.7987, 0.7723], ["O", 0.4447, 0.6646, 0.7546], ["O", 0.7984, 0.3471, 0.9222], ["Al", 0.2332, 0.9052, 0.8916], ["Al", 0.8516, 0.8418, 0.6465], ["O", 0.6345, 0.0466, 0.6838], ["Pr", 0.5578, 0.2998, 0.7753], ["O", 0.6611, 0.8689, 0.8821], ["Al", 0.5406, 0.6052, 0.7317], ["O", 0.6775, 0.3414, 0.9659], ["Pr", 0.7064, 0.4853, 0.6761], ["O", 0.3853, 0.2721, 0.8391], ["Al", 0.6775, 0.1873, 0.9469], ["O", 0.1603, 0.9876, 0.8308], ["O", 0.3693, 0.7936, 0.7027], ["Pr", 0.6401, 0.2613, 0.8822], ["Al", 0.8963, 0.537, 0.7344], ["O", 0.5285, 0.0278, 0.9645], ["Pr", 0.8852, 0.3486, 0.8211], ["O", 0.7254, 0.1942, 0.785], ["Al", 0.3267, 0.019, 0.6489], ["O", 0.1053, 0.7509, 0.8689], ["O", 0.3228, 0.1662, 0.633], ["Al", 0.3643, 0.1326, 0.7067], ["O", 0.7417, 0.4615, 0.8037], ["O", 0.0102, 0.5002, 0.6355], ["O", 0.0008, 0.9949, 0.6333], ["Al", 0.5775, 0.0223, 0.7932], ["O", 0.8244, 0.3192, 0.678], ["O", 0.6184, 0.0902, 0.9127], ["O", 0.2059, 0.4052, 0.748], ["Pr", 0.9553, 0.9443, 0.7205], ["Al", 0.6815, 0.1756, 0.6552], ["Al", 0.3076, 0.3542, 0.8171], ["O", 0.822, 0.6441, 0.9655], ["O", 0.9939, 0.5144, 0.9643], ["Al", 0.8305, 0.5014, 0.9454], ["O", 0.0748, 0.9415, 0.7652], ["O", 0.8702, 0.6174, 0.9127], ["O", 0.8257, 0.1789, 0.9641], ["O", 0.699, 0.7178, 0.7877], ["Al", 0.1778, 0.6921, 0.9424], ["O", 0.178, 0.3401, 0.9661], ["Pr", 0.6462, 0.7428, 0.8377], ["O", 0.4967, 0.0298, 0.6351], ["Al", 0.297, 0.3109, 0.7488], ["O", 0.944, 0.1593, 0.7274], ["O", 0.1312, 0.3249, 0.6346], ["O", 0.6791, 0.8357, 0.9621], ["Pr", 0.5219, 0.8521, 0.9275], ["Al", 0.6116, 0.8062, 0.7685], ["Pr", 0.1579, 0.6913, 0.6759], ["O", 0.8495, 0.9886, 0.8375], ["O", 0.6683, 0.319, 0.6345], ["Al", 0.0664, 0.7941, 0.8348], ["O", 0.9238, 0.6605, 0.763], ["Al", 0.4013, 0.8975, 0.7345], ["O", 0.097, 0.5608, 0.9125], ["Pr", 0.2561, 0.5942, 0.783], ["O", 0.4845, 0.4332, 0.7463], ["O", 0.8787, 0.455, 0.8625], ["Pr", 0.3226, 0.365, 0.6689], ["Pr", 0.5586, 0.8026, 0.6758], ["O", 0.2661, 0.3277, 0.913], ["O", 0.244, 0.7883, 0.7544], ["O", 0.9413, 0.1434, 0.8916], ["Al", 0.3289, 0.3367, 0.9487], ["O", 0.1199, 0.2914, 0.8239], ["O", 0.3439, 0.6779, 0.6383], ["Pr", 0.02, 0.3246, 0.9289], ["O", 0.3729, 0.0489, 0.8705], ["O", 0.5104, 0.5698, 0.6944], ["Al", 0.8114, 0.6431, 0.7937], ["O", 0.4507, 0.0682, 0.8064], ["O", 0.8393, 0.678, 0.6341], ["Al", 0.3516, 0.0905, 0.8344], ["O", 0.3979, 0.5423, 0.8162], ["O", 0.8903, 0.7489, 0.8253], ["O", 0.5657, 0.9486, 0.7553], ["O", 0.3139, 0.6739, 0.9626], ["O", 0.1231, 0.7236, 0.8062], ["O", 0.1085, 0.4065, 0.6872], ["Al", 0.9829, 0.3425, 0.656], ["O", 0.484, 0.271, 0.6835], ["O", 0.482, 0.4906, 0.963], ["O", 0.7152, 0.4006, 0.7314]]}, "structure_after_r2scan": {"lattice_angstrom": [[9.228, 5.328, 0.0], [-9.228, 5.328, 0.0], [0.0, 0.0, 45.743]], "sites_fractional": [["Si", 0.0017, 0.4996, 0.6001], ["Si", 0.1716, 0.8367, 0.5987], ["Si", 0.002, 0.0004, 0.5987], ["Si", 0.1606, 0.3316, 0.5989], ["Si", 0.3349, 0.667, 0.6026], ["Si", 0.3304, 0.1682, 0.5975], ["Si", 0.5012, 0.4979, 0.6008], ["Si", 0.6694, 0.8338, 0.5971], ["Si", 0.4998, 0.0035, 0.5984], ["Si", 0.6667, 0.3298, 0.599], ["Si", 0.8345, 0.6636, 0.5981], ["Si", 0.8337, 0.1662, 0.5977], ["C", 0.1686, 0.6668, 0.5868], ["C", 0.3345, 0.0027, 0.5844], ["C", 0.1649, 0.1679, 0.5848], ["C", 0.3333, 0.4997, 0.5874], ["C", 0.4997, 0.8341, 0.5868], ["C", 0.5011, 0.333, 0.5856], ["C", 0.6666, 0.6644, 0.5851], ["C", 0.8355, 0.0013, 0.5845], ["C", 0.6669, 0.1651, 0.5846], ["C", 0.8342, 0.4977, 0.5859], ["C", 0.0021, 0.8326, 0.5853], ["C", 0.9983, 0.334, 0.5847], ["Si", 0.167, 0.6662, 0.5448], ["Si", 0.3336, 0.0005, 0.5436], ["Si", 0.166, 0.1669, 0.5438], ["Si", 0.3334, 0.5002, 0.5451], ["Si", 0.4993, 0.8331, 0.5445], ["Si", 0.5003, 0.3336, 0.5442], ["Si", 0.6662, 0.6655, 0.544], ["Si", 0.834, 0.0005, 0.5436], ["Si", 0.6665, 0.1662, 0.5437], ["Si", 0.8336, 0.4995, 0.5442], ["Si", 0.0005, 0.8332, 0.544], ["Si", 0.9997, 0.3337, 0.5438], ["C", 0.1667, 0.5, 0.5304], ["C", 0.3333, 0.8333, 0.5304], ["C", 0.1667, 1.0, 0.5304], ["C", 0.3333, 0.3333, 0.5304], ["C", 0.5, 0.6667, 0.5304], ["C", 0.5, 0.1667, 0.5304], ["C", 0.6667, 0.5, 0.5304], ["C", 0.8333, 0.8333, 0.5304], ["C", 0.6667, 1.0, 0.5304], ["C", 0.8333, 0.3333, 0.5304], ["C", 0.0, 0.6667, 0.5304], ["C", 0.0, 0.1667, 0.5304], ["Si", 0.1667, 0.5, 0.489], ["Si", 0.3333, 0.8333, 0.489], ["Si", 0.1667, 1.0, 0.489], ["Si", 0.3333, 0.3333, 0.489], ["Si", 0.5, 0.6667, 0.489], ["Si", 0.5, 0.1667, 0.489], ["Si", 0.6667, 0.5, 0.489], ["Si", 0.8333, 0.8333, 0.489], ["Si", 0.6667, 1.0, 0.489], ["Si", 0.8333, 0.3333, 0.489], ["Si", 0.0, 0.6667, 0.489], ["Si", 0.0, 0.1667, 0.489], ["C", 0.1667, 0.6667, 0.4752], ["C", 0.3333, 0.0, 0.4752], ["C", 0.1667, 0.1667, 0.4752], ["C", 0.3333, 0.5, 0.4752], ["C", 0.5, 0.8333, 0.4752], ["C", 0.5, 0.3333, 0.4752], ["C", 0.6667, 0.6667, 0.4752], ["C", 0.8333, 0.0, 0.4752], ["C", 0.6667, 0.1667, 0.4752], ["C", 0.8333, 0.5, 0.4752], ["C", 0.0, 0.8333, 0.4752], ["C", 0.0, 0.3333, 0.4752], ["Si", 0.1667, 0.6667, 0.4339], ["Si", 0.3333, 0.0, 0.4339], ["Si", 0.1667, 0.1667, 0.4339], ["Si", 0.3333, 0.5, 0.4339], ["Si", 0.5, 0.8333, 0.4339], ["Si", 0.5, 0.3333, 0.4339], ["Si", 0.6667, 0.6667, 0.4339], ["Si", 0.8333, 0.0, 0.4339], ["Si", 0.6667, 0.1667, 0.4339], ["Si", 0.8333, 0.5, 0.4339], ["Si", 0.0, 0.8333, 0.4339], ["Si", 0.0, 0.3333, 0.4339], ["C", 1.0, 0.5, 0.4203], ["C", 0.1667, 0.8333, 0.4203], ["C", 0.0, 0.0, 0.4203], ["C", 0.1667, 0.3333, 0.4203], ["C", 0.3333, 0.6667, 0.4203], ["C", 0.3333, 0.1667, 0.4203], ["C", 0.5, 0.5, 0.4203], ["C", 0.6667, 0.8333, 0.4203], ["C", 0.5, 1.0, 0.4203], ["C", 0.6667, 0.3333, 0.4203], ["C", 0.8333, 0.6667, 0.4203], ["C", 0.8333, 0.1667, 0.4203], ["Si", 1.0, 0.5, 0.3789], ["Si", 0.1667, 0.8333, 0.3789], ["Si", 0.0, 0.0, 0.3789], ["Si", 0.1667, 0.3333, 0.3789], ["Si", 0.3333, 0.6667, 0.3789], ["Si", 0.3333, 0.1667, 0.3789], ["Si", 0.5, 0.5, 0.3789], ["Si", 0.6667, 0.8333, 0.3789], ["Si", 0.5, 1.0, 0.3789], ["Si", 0.6667, 0.3333, 0.3789], ["Si", 0.8333, 0.6667, 0.3789], ["Si", 0.8333, 0.1667, 0.3789], ["C", 0.1667, 0.6667, 0.3651], ["C", 0.3333, 0.0, 0.3651], ["C", 0.1667, 0.1667, 0.3651], ["C", 0.3333, 0.5, 0.3651], ["C", 0.5, 0.8333, 0.3651], ["C", 0.5, 0.3333, 0.3651], ["C", 0.6667, 0.6667, 0.3651], ["C", 0.8333, 0.0, 0.3651], ["C", 0.6667, 0.1667, 0.3651], ["C", 0.8333, 0.5, 0.3651], ["C", 0.0, 0.8333, 0.3651], ["C", 0.0, 0.3333, 0.3651], ["H", 0.1667, 0.6667, 0.3417], ["H", 0.3333, 0.0, 0.3417], ["H", 0.1667, 0.1667, 0.3417], ["H", 0.3333, 0.5, 0.3417], ["H", 0.5, 0.8333, 0.3417], ["H", 0.5, 0.3333, 0.3417], ["H", 0.6667, 0.6667, 0.3417], ["H", 0.8333, 0.0, 0.3417], ["H", 0.6667, 0.1667, 0.3417], ["H", 0.8333, 0.5, 0.3417], ["H", 0.0, 0.8333, 0.3417], ["H", 0.0, 0.3333, 0.3417], ["Si", 0.9989, 0.5009, 0.0012], ["Si", 0.1603, 0.8285, 0.9984], ["Si", 0.0009, 0.0026, 0.9995], ["Si", 0.1673, 0.3335, 0.0022], ["Si", 0.3304, 0.6661, 0.9994], ["Si", 0.3327, 0.1672, 0.999], ["Si", 0.4984, 0.4998, 0.9992], ["Si", 0.6698, 0.8329, 0.9982], ["Si", 0.5018, 0.0015, 0.9998], ["Si", 0.6648, 0.3332, 0.0022], ["Si", 0.8299, 0.6622, 0.0011], ["Si", 0.8321, 0.1662, 0.0008], ["C", 0.1656, 0.6662, 0.014], ["C", 0.3309, 0.9979, 0.0117], ["C", 0.167, 0.1663, 0.0143], ["C", 0.3338, 0.5023, 0.014], ["C", 0.5006, 0.8326, 0.0122], ["C", 0.4989, 0.3336, 0.0139], ["C", 0.665, 0.6657, 0.0132], ["C", 0.8327, 0.0002, 0.0133], ["C", 0.6661, 0.1668, 0.0147], ["C", 0.8326, 0.4986, 0.015], ["C", 0.9974, 0.8326, 0.0131], ["C", 0.9992, 0.3335, 0.0137], ["Si", 0.1666, 0.6667, 0.055], ["Si", 0.3325, 0.9994, 0.0541], ["Si", 0.1668, 0.1661, 0.0551], ["Si", 0.3339, 0.5009, 0.055], ["Si", 0.5002, 0.8329, 0.0543], ["Si", 0.4994, 0.3334, 0.055], ["Si", 0.666, 0.6665, 0.0547], ["Si", 0.8329, 0.9997, 0.0547], ["Si", 0.6664, 0.1663, 0.0554], ["Si", 0.8334, 0.4999, 0.0557], ["Si", 0.9997, 0.8334, 0.0546], ["Si", 0.9997, 0.3333, 0.0552], ["C", 0.1667, 0.5, 0.0687], ["C", 0.3333, 0.8333, 0.0687], ["C", 0.1667, 1.0, 0.0687], ["C", 0.3333, 0.3333, 0.0687], ["C", 0.5, 0.6667, 0.0687], ["C", 0.5, 0.1667, 0.0687], ["C", 0.6667, 0.5, 0.0687], ["C", 0.8333, 0.8333, 0.0687], ["C", 0.6667, 1.0, 0.0687], ["C", 0.8333, 0.3333, 0.0687], ["C", 0.0, 0.6667, 0.0687], ["C", 0.0, 0.1667, 0.0687], ["Si", 0.1667, 0.5, 0.1101], ["Si", 0.3333, 0.8333, 0.1101], ["Si", 0.1667, 1.0, 0.1101], ["Si", 0.3333, 0.3333, 0.1101], ["Si", 0.5, 0.6667, 0.1101], ["Si", 0.5, 0.1667, 0.1101], ["Si", 0.6667, 0.5, 0.1101], ["Si", 0.8333, 0.8333, 0.1101], ["Si", 0.6667, 1.0, 0.1101], ["Si", 0.8333, 0.3333, 0.1101], ["Si", 0.0, 0.6667, 0.1101], ["Si", 0.0, 0.1667, 0.1101], ["C", 0.1667, 0.6667, 0.1239], ["C", 0.3333, 0.0, 0.1239], ["C", 0.1667, 0.1667, 0.1239], ["C", 0.3333, 0.5, 0.1239], ["C", 0.5, 0.8333, 0.1239], ["C", 0.5, 0.3333, 0.1239], ["C", 0.6667, 0.6667, 0.1239], ["C", 0.8333, 0.0, 0.1239], ["C", 0.6667, 0.1667, 0.1239], ["C", 0.8333, 0.5, 0.1239], ["C", 0.0, 0.8333, 0.1239], ["C", 0.0, 0.3333, 0.1239], ["Si", 0.1667, 0.6667, 0.1651], ["Si", 0.3333, 0.0, 0.1651], ["Si", 0.1667, 0.1667, 0.1651], ["Si", 0.3333, 0.5, 0.1651], ["Si", 0.5, 0.8333, 0.1651], ["Si", 0.5, 0.3333, 0.1651], ["Si", 0.6667, 0.6667, 0.1651], ["Si", 0.8333, 0.0, 0.1651], ["Si", 0.6667, 0.1667, 0.1651], ["Si", 0.8333, 0.5, 0.1651], ["Si", 0.0, 0.8333, 0.1651], ["Si", 0.0, 0.3333, 0.1651], ["C", 1.0, 0.5, 0.1788], ["C", 0.1667, 0.8333, 0.1788], ["C", 0.0, 0.0, 0.1788], ["C", 0.1667, 0.3333, 0.1788], ["C", 0.3333, 0.6667, 0.1788], ["C", 0.3333, 0.1667, 0.1788], ["C", 0.5, 0.5, 0.1788], ["C", 0.6667, 0.8333, 0.1788], ["C", 0.5, 1.0, 0.1788], ["C", 0.6667, 0.3333, 0.1788], ["C", 0.8333, 0.6667, 0.1788], ["C", 0.8333, 0.1667, 0.1788], ["Si", 1.0, 0.5, 0.2202], ["Si", 0.1667, 0.8333, 0.2202], ["Si", 0.0, 0.0, 0.2202], ["Si", 0.1667, 0.3333, 0.2202], ["Si", 0.3333, 0.6667, 0.2202], ["Si", 0.3333, 0.1667, 0.2202], ["Si", 0.5, 0.5, 0.2202], ["Si", 0.6667, 0.8333, 0.2202], ["Si", 0.5, 1.0, 0.2202], ["Si", 0.6667, 0.3333, 0.2202], ["Si", 0.8333, 0.6667, 0.2202], ["Si", 0.8333, 0.1667, 0.2202], ["C", 0.1667, 0.6667, 0.234], ["C", 0.3333, 0.0, 0.234], ["C", 0.1667, 0.1667, 0.234], ["C", 0.3333, 0.5, 0.234], ["C", 0.5, 0.8333, 0.234], ["C", 0.5, 0.3333, 0.234], ["C", 0.6667, 0.6667, 0.234], ["C", 0.8333, 0.0, 0.234], ["C", 0.6667, 0.1667, 0.234], ["C", 0.8333, 0.5, 0.234], ["C", 0.0, 0.8333, 0.234], ["C", 0.0, 0.3333, 0.234], ["H", 0.1667, 0.6667, 0.2574], ["H", 0.3333, 0.0, 0.2574], ["H", 0.1667, 0.1667, 0.2574], ["H", 0.3333, 0.5, 0.2574], ["H", 0.5, 0.8333, 0.2574], ["H", 0.5, 0.3333, 0.2574], ["H", 0.6667, 0.6667, 0.2574], ["H", 0.8333, 0.0, 0.2574], ["H", 0.6667, 0.1667, 0.2574], ["H", 0.8333, 0.5, 0.2574], ["H", 0.0, 0.8333, 0.2574], ["H", 0.0, 0.3333, 0.2574], ["O", 0.7416, 0.1335, 0.8505], ["O", 0.5886, 0.8532, 0.8065], ["O", 0.8314, 0.1753, 0.6341], ["Pr", 0.8913, 0.8318, 0.9317], ["O", 0.4392, 0.0542, 0.7353], ["O", 0.6905, 0.7691, 0.7359], ["O", 0.3355, 0.1862, 0.9637], ["Al", 0.0536, 0.3198, 0.7241], ["O", 0.2883, 0.2263, 0.7837], ["O", 0.2977, 0.8128, 0.9164], ["O", 0.9677, 0.4032, 0.7415], ["O", 0.9361, 0.6112, 0.7012], ["Pr", 0.7235, 0.153, 0.725], ["O", 0.1063, 0.9376, 0.9029], ["O", 0.1395, 0.8007, 0.9632], ["O", 0.241, 0.9498, 0.6857], ["O", 0.2012, 0.8585, 0.6342], ["O", 0.795, 0.7936, 0.6823], ["O", 0.5037, 0.4893, 0.6366], ["Pr", 0.0288, 0.0352, 0.8018], ["O", 0.0021, 0.007, 0.9642], ["Al", 0.9804, 0.5657, 0.8892], ["Al", 0.8027, 0.0254, 0.8695], ["O", 0.6895, 0.8351, 0.6326], ["O", 0.2595, 0.1854, 0.7173], ["Pr", 0.1687, 0.1474, 0.8815], ["Al", 0.0872, 0.756, 0.7724], ["O", 0.44, 0.6433, 0.7562], ["O", 0.7965, 0.3374, 0.9218], ["Al", 0.2288, 0.8825, 0.8916], ["Al", 0.8431, 0.8297, 0.6468], ["O", 0.6371, 0.0203, 0.6828], ["Pr", 0.5496, 0.2671, 0.7736], ["O", 0.6781, 0.8505, 0.8849], ["Al", 0.5342, 0.5856, 0.7324], ["O", 0.6782, 0.3349, 0.9658], ["Pr", 0.7042, 0.4703, 0.6745], ["O", 0.3313, 0.2271, 0.8393], ["Al", 0.6783, 0.1795, 0.9468], ["O", 0.1532, 0.9395, 0.8273], ["O", 0.3596, 0.7693, 0.7034], ["Pr", 0.6481, 0.2359, 0.8802], ["Al", 0.882, 0.5017, 0.7329], ["O", 0.5295, 0.0207, 0.9643], ["Pr", 0.8847, 0.3302, 0.819], ["O", 0.7221, 0.1727, 0.7835], ["Al", 0.3429, 0.0326, 0.6523], ["O", 0.1056, 0.7273, 0.869], ["O", 0.3139, 0.1605, 0.6333], ["Al", 0.358, 0.0992, 0.7073], ["O", 0.719, 0.4248, 0.8047], ["O", 0.0079, 0.4926, 0.6365], ["O", 0.992, 0.9861, 0.6343], ["Al", 0.5793, 0.0036, 0.7944], ["O", 0.8175, 0.3021, 0.6789], ["O", 0.6291, 0.076, 0.9131], ["O", 0.2018, 0.3823, 0.7471], ["Pr", 0.9344, 0.9081, 0.7209], ["Al", 0.6741, 0.1593, 0.656], ["Al", 0.2966, 0.3363, 0.8153], ["O", 0.8203, 0.6373, 0.9654], ["O", 0.9944, 0.5077, 0.9644], ["Al", 0.8305, 0.4931, 0.9454], ["O", 0.0548, 0.8997, 0.7651], ["O", 0.8769, 0.6089, 0.9131], ["O", 0.8277, 0.1765, 0.9646], ["O", 0.6961, 0.6954, 0.7886], ["Al", 0.1766, 0.6791, 0.943], ["O", 0.1767, 0.3368, 0.9664], ["Pr", 0.6538, 0.7254, 0.8386], ["O", 0.4994, 0.0272, 0.635], ["Al", 0.3016, 0.2974, 0.7481], ["O", 0.9376, 0.1274, 0.7282], ["O", 0.133, 0.3204, 0.6345], ["O", 0.6797, 0.83, 0.9623], ["Pr", 0.5225, 0.8405, 0.9282], ["Al", 0.6068, 0.7824, 0.7705], ["Pr", 0.1565, 0.694, 0.6736], ["O", 0.8718, 0.9696, 0.8397], ["O", 0.672, 0.3156, 0.6346], ["Al", 0.0516, 0.7496, 0.8346], ["O", 0.905, 0.6178, 0.7631], ["Al", 0.3937, 0.8644, 0.7364], ["O", 0.0979, 0.5442, 0.9132], ["Pr", 0.2416, 0.5574, 0.7837], ["O", 0.4884, 0.4203, 0.7488], ["O", 0.8793, 0.4348, 0.8627], ["Pr", 0.3099, 0.3385, 0.6682], ["Pr", 0.5427, 0.7717, 0.6744], ["O", 0.2688, 0.3235, 0.9137], ["O", 0.2374, 0.7603, 0.7571], ["O", 0.9489, 0.1296, 0.8931], ["Al", 0.3284, 0.3346, 0.9495], ["O", 0.1092, 0.2983, 0.8136], ["O", 0.3417, 0.6754, 0.6387], ["Pr", 0.0168, 0.3102, 0.9296], ["O", 0.3652, 0.034, 0.8711], ["O", 0.4994, 0.5391, 0.6955], ["Al", 0.795, 0.6063, 0.7942], ["O", 0.4561, 0.0551, 0.8086], ["O", 0.8364, 0.668, 0.6344], ["Al", 0.3373, 0.0614, 0.8342], ["O", 0.3985, 0.5229, 0.8178], ["O", 0.8735, 0.7039, 0.827], ["O", 0.5593, 0.9232, 0.757], ["O", 0.3175, 0.6697, 0.9631], ["O", 0.0927, 0.664, 0.806], ["O", 0.1005, 0.3693, 0.6871], ["Al", 0.9781, 0.3297, 0.656], ["O", 0.4752, 0.1981, 0.6784], ["O", 0.4814, 0.4882, 0.9635], ["O", 0.6998, 0.366, 0.7296]]}, "definitions": "The barrier for holes is the channel's valence edge less the insulator's, and that for electrons is the insulator's conduction edge less the channel's. By our own rule, the glass's valence edge passes over one filled level for every 20 anions, which in oxides usually puts it 0.2 to 0.7 eV under the highest, and with nitrogen can put it further. Its conduction edge passes over up to as many empty levels that are spread over fewer than ten atoms.", "run_times": ["r²SCAN and HSE06 on the channel's crystal in our DFT code (8 atoms): 8 s on 16 vCPUs (Intel Xeon).", "melt, quench and vibrations of the glass with PET-MAD, 6 runs (105 atoms): 2,130 to 2,552 s each on 4 vCPUs (AMD EPYC).", "r²SCAN relaxation of the glass in our DFT code, 6 runs (105 atoms): 150 to 435 s each on 16 vCPUs (AMD EPYC, Intel Xeon).", "levels of the glass in our DFT code, once with HSE06 and twice with dielectric-dependent PBE0, 6 runs (105 atoms): 235 to 330 s each on 16 vCPUs (AMD EPYC).", "melt and quench of the insulator on the channel with PET-MAD, 10 runs (280 atoms): 670 to 3,869 s each on 16 vCPUs (AMD EPYC, Intel Xeon).", "r²SCAN relaxation of the stack in our DFT code, 10 runs (376 atoms): 255 to 521 s each on 16 vCPUs (AMD EPYC, Intel Xeon)."]}